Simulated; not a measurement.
{"formula": "FeIrPt6", "space_group": "I4/mmm", "property": "relaxed structure and formation energy", "method": {"name": "r²SCAN", "program": "our DFT code", "known_error": "On magnetic metals in our tests, it missed measured formation enthalpies by 0.08 eV per atom and volumes by 2% on average. Its competing phases and elements may have used any of our builds. Put on one zero, their energies agreed within 0.13 meV per atom in nine of ten, but about one magnetic run in fifty ended in another state."}, "notes": ["A learned potential took the relaxation's first steps, and DFT finished it. No distortion of lower symmetry was looked for, except any that an order of spins or orbitals brings, so the crystal may be unstable against one.", "The values with spin–orbit coupling rest on a further run, with no atom moved and the spins started along c. All the others leave it out. In our tests on six compounds, our DFT code and VASP differed by 0.01 eV per atom on average in the coupling's effect on the formation energy.", "The hull is built from a list of measured and predicted phases of these elements, in the same method. Most of those were relaxed by a learned potential and then loosely by DFT, which in a few left the potential's cell as it was.", "In our tests the cohesive energies of 22 transition metals missed by 0.4 eV per atom on average, and a compound carries its elements' errors in proportion.", "The states at the Fermi level are averaged over about 0.1 eV.", "A label such as Pt1 counts that element's sites, in the structure's order.", "The formation energy is relative to ferromagnetic bcc Fe, fcc Ir and fcc Pt.", "Our list of phases has no other structure of this formula, so none was compared.", "r²SCAN puts the magnetic metals Cr, Fe and Co too low in energy beside many of their compounds, so one that has been made can seem unstable, most of all where that element is among its competing phases. In our tests, the formation energies of CoSb, Co₂P, Zr₂Co, HfCo₂, FeGe, FeSi and Cr₃Si lay about 0.1 to 0.2 eV per atom above measured ones, but those of Pt's alloys with Cr or Fe (CrPt₃, FePt, FePt₃ and Fe₃Pt) lay about as far below.", "r²SCAN can give a metal moments that are too large, or that the real one lacks, and can choose the wrong order."], "structure": {"cell": {"a": 3.868, "c": 15.845}, "sites": [["Fe", "2a", 0, 0, 0], ["Ir", "2b", 0, 0, 0.5], ["Pt", "4e", 0, 0, 0.2536], ["Pt", "8g", 0, 0.5, 0.119]], "relaxed_in": "r²SCAN", "before_relaxation": {"source": "a calculated one from the Alexandria database", "space_group": "I4/mmm", "cell": {"a": 3.908, "c": 15.909}, "sites": [["Fe", "2a", 0, 0, 0], ["Ir", "2b", 0, 0, 0.5], ["Pt", "4e", 0, 0, 0.2532], ["Pt", "8g", 0, 0.5, 0.1185]]}}, "values": {"formation_energy_eV_per_atom": -0.151, "energy_above_hull_meV_per_atom": 25, "cohesive_energy_eV_per_atom": 5.89, "band_gap_eV": 0.0, "states_at_fermi_level_per_eV_per_atom": 0.62, "unenhanced_sommerfeld_coefficient_mJ_per_K2_per_mol_of_atoms": 1.47, "density_g_per_cm3": 19.87, "volume_Å3_per_atom": 14.82, "magnetic_order": "antiferromagnetic", "kind_of_order_is_decided_in_this_method": true, "net_moment_μB_per_formula_unit": 0.0, "formation_energy_with_spin_orbit_eV_per_atom": -0.133, "band_gap_with_spin_orbit_eV": 0.0, "states_at_fermi_level_with_spin_orbit_per_eV_per_atom": 0.69, "dimensions_of_bonding": 3, "is_polar": false, "nearest_neighbours_Å": {"Fe–Pt": 2.7, "Ir–Pt": 2.7, "Pt–Pt": 2.74}, "neighbours": {"Fe": "8 Pt at 2.70 Å and 4 Ir at 2.74 Å [cuboctahedron]", "Ir": "8 Pt at 2.70 Å and 4 Fe at 2.74 Å [cuboctahedron]", "Pt1": "12 Pt (4 at 2.74, 4 at 2.80 and 4 at 2.88 Å) [cuboctahedron]", "Pt2": "2 Fe at 2.70 Å, 2 Ir at 2.70 Å and 8 Pt (4 at 2.74, 2 at 2.80 and 2 at 2.88 Å) [cuboctahedron]"}, "shortest_distances_of_other_pairs_Å": {"Fe–Fe": 3.87, "Ir–Ir": 3.87}, "lowest_mixture_of_other_formulas": [{"formula": "FePt5", "space_group": "Cmmm", "share_of_atoms": 0.5, "formation_energy_eV_per_atom": -0.225, "structure_is_from": "OQMD"}, {"formula": "FePt8", "space_group": "I4/mmm", "share_of_atoms": 0.375, "formation_energy_eV_per_atom": -0.168, "structure_is_from": "Alexandria"}, {"formula": "Ir", "share_of_atoms": 0.125}], "energy_above_that_mixture_meV_per_atom": 25}, "run_times": {"relaxation_and_ground_state": ["The learned potential PET-OMat, first guess at the structure, which DFT may not use (8 atoms): 10 s on 4 vCPUs (AMD EPYC).", "Our DFT code, r²SCAN single point, 9 runs: from 6 s (8 atoms, 243 k-points, light settings) to 22 s (8 atoms, 800 k-points, spin-polarised) on 4 vCPUs, summing to 1.9 min.", "Our DFT code, r²SCAN single point, 4 runs (16 atoms, spin-polarised): from 14 s (200 k-points, light settings) to 41 s (450 k-points) on 16 vCPUs (Intel Xeon), summing to 1.8 min.", "Our DFT code, r²SCAN relaxation, 3 runs (spin-polarised): from 19 s (8 atoms, 400 k-points, 5 steps) to 74 s (16 atoms, 450 k-points, 4 steps) on 16 vCPUs (Intel Xeon), summing to 2.2 min.", "Our DFT code, r²SCAN single point with band energies (16 atoms, 450 k-points, bands at 282 k-points, spin-polarised): 3.6 min on 16 vCPUs (AMD EPYC).", "Our DFT code, r²SCAN single point with density of states (16 atoms, 96 k-points, 768-point k-mesh for the density of states, spin-polarised): 44 s on 16 vCPUs (Intel Xeon).", "Our DFT code, r²SCAN+SOC single point with density of states (16 atoms, 96 k-points, 768-point k-mesh for the density of states): 3.6 min on 16 vCPUs (Intel Xeon).", "Together these used 3.3 vCPU-hours."]}}